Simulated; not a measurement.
{"formula": "Pd0.5Rh0.5Te", "space_group": "P6_3/mmc", "property": "random alloy", "of": {"alloy": "Pd1-xRhxTe", "x": 0.5}, "method": {"name": "r²SCAN on a special quasirandom cell of 64 atoms, at 0 K and without the entropy of mixing", "program": "The DFT code, and icet 4.0 for the arrangement", "known_error": "We have no test on such alloys, and in our tests on eight alloys of two metals, the mixing energy missed the measured or fitted one by 17 meV per atom on average, and by 48 in Cu–Au."}, "notes": ["Neither end member was found to have moments, and the cell was calculated without spin.", "The distances are means over each shared site's 8 nearest atoms.", "The formation energy is relative to fcc Pd (ferromagnetic in r²SCAN, unlike the real metal; the moments lower that metal by about 10 meV per Pd atom), fcc Rh and trigonal Te."], "values": {"mixing_energy_meV_per_atom": 0.6, "interaction_parameter_eV_per_shared_site": 0.005, "formation_energy_eV_per_atom": -0.346, "density_g_per_cm3": 9.22, "volume_Å3_per_atom": 20.91, "volume_above_vegards_law_percent": 0.3, "mean_nearest_neighbour_distances_Å": {"Pd–Pd": 2.83, "Pd–Rh": 2.87, "Pd–Te": 2.81, "Rh–Rh": 2.89, "Rh–Te": 2.73}}, "structure": {"cell": {"a": 4.105, "c": 5.732}, "sites": [[{"Pd": 0.5, "Rh": 0.5}, "2a", 0, 0, 0], ["Te", "2c", "1/3", "2/3", 0.25]], "relaxed_in": "r²SCAN", "starting_structure": "one between the relaxed PdTe and RhTe, both begun in the structure of PdTe, which is a measured one from the Crystallography Open Database"}, "ground_state": {"method": "r²SCAN", "program": "dft", "energy_above_hull_meV_per_atom": 70}, "notes_on_the_results": {"notes": ["Among measured and predicted phases the hull is of Rh3Te4 (C2/m) and Pd3Te2 (R32), and lies 69 meV per atom below the end members in this structure, from which the mixing energy is taken.", "The mixing energy takes the end members on the cell's own k-points, and would be 0.3 meV per atom with them on their usual meshes. In our tests on small cells of metals, the k-points left errors of up to 4 meV per atom in the mixing energy.", "The structure is the supercell's average, in PdTe's symmetry, and the atoms lie up to 0.20 Å from its sites. A learned potential took the relaxation's first steps, and DFT finished it."]}, "run_times": {"this_property": ["r²SCAN single point, 4 runs (4 atoms): from 3 s (486 k-points, light settings) to 6 s (486 k-points, spin-polarised, light settings) on 4 vCPUs, summing to 18 s.", "r²SCAN relaxation, 2 runs (4 atoms, 4 steps): 4 s (567 k-points) and 21 s (3,072 k-points) on 4 vCPUs.", "r²SCAN single point with band energies (4 atoms, 700 k-points, bands at 218 k-points): 25 s on 4 vCPUs (Intel Xeon Platinum 8259CL).", "r²SCAN single point with density of states (4 atoms, 1,960 k-points): 7 s on 4 vCPUs (AMD EPYC 9R45).", "r²SCAN+SOC single point with density of states (4 atoms, 1,960 k-points): 9 s on 16 vCPUs (AMD EPYC).", "The learned potential PET-MAD, first guess at the structure, which DFT may not use (4 atoms): 19 s on 4 vCPUs (AMD EPYC).", "r²SCAN single point, 11 runs: from 4 s (4 atoms, 600 k-points, light settings) to 13 s (8 atoms, 300 k-points, spin-polarised, light settings) on 4 vCPUs (AMD EPYC), summing to 84 s.", "r²SCAN single point, 3 runs: from 16 s (4 atoms, 1,280 k-points) to 4.3 min (64 atoms, 80 k-points) on 16 vCPUs (AMD EPYC), summing to 4.9 min.", "r²SCAN relaxation (4 atoms, 567 k-points, 4 steps): 7 s on 4 vCPUs (AMD EPYC).", "r²SCAN relaxation, 2 runs: 8 s (4 atoms, 3,468 k-points, 4 steps) and 3.4 min (64 atoms, 36 k-points, 5 steps) on 16 vCPUs (AMD EPYC).", "r²SCAN single point with band energies (4 atoms, 700 k-points, bands at 218 k-points): 7 s on 4 vCPUs (AMD EPYC).", "The learned potential PET-MAD, relaxations of the shaken end members, with the choice of their supercell (64 atoms): 35 s on 4 vCPUs (Intel Xeon).", "icet and the learned potential PET-MAD, search for a special quasirandom structure, and its relaxation to start DFT from (64 atoms): 44 s on 4 vCPUs (Intel Xeon).", "Together these used 2.6 vCPU-hours.", "Of these, the runs added for a random alloy's supercell (methods run: r²SCAN, a learned potential) used 2.6 vCPU-hours.", "A calculation may also rest on runs that weren't added for it.", "Its runs, timed or not, include those on its pure end members."]}}